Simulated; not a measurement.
{"series": "Knocking Si off bare Si(100), with buckled dimers (p(2×2)), from atom 49", "what_changes": "the kick's angle from the normal, at one azimuth", "about": "These values are gathered from the members' own records, and the series may have further members that aren't given here. A pair of members is compared in the methods that have both. The methods disagree on it if two put it in opposite orders, each by more than any stated margin, and it's otherwise too close to tell if one is within that margin. Signs are counted likewise. A percentage is null where the mean size is within the margin. Agreement between methods doesn't show that they're right.", "quantities": [{"quantity": "the least kick that takes it off, in eV", "methods_and_checks": ["Molecular dynamics in r²SCAN in VASP, on few k-points, with each threshold found to within 3%. Where surfaces are compared, each has one site, chosen for its few bonds to the host, and beside a foreign atom if any is. It needn't be the easiest site. A group's atoms all get the same velocity, and the threshold for a recoil of just one of them could be quite different. A sample was searched again in other functionals. Three thresholds in r²SCAN were checked against electron-beam damage. A threshold's largest part is the energy to free an atom, which was checked by 24 elements' cohesive energies, without zero-point or spin–orbit terms. In r²SCAN those are a mean of 0.36 eV (6%) off, and the differences between elements 0.51 eV (25%), of which 94% have the right sign. The three thresholds meet the marks that were set beforehand, but those differences miss theirs, of 20%, so a comparison between elemental solids is rough."], "members": [{"member": "0°", "note": "After a weaker kick it comes back while moving fast sideways, and might then bounce off.", "r²SCAN": 8.03}, {"member": "25°", "note": "After a weaker kick it comes back while moving fast sideways, and might then bounce off.", "r²SCAN": 9.31}, {"member": "50°", "note": "After a weaker kick it comes back while moving fast sideways, and might then bounce off.", "r²SCAN": 14.1}]}, {"quantity": "the frozen removal energy, in eV", "methods_and_checks": ["In VASP, on few k-points. The energy to take the kicked atoms far away with every atom frozen, theirs and the slab's, as single points on the r²SCAN structure. The slab and the free atoms are each neutral, and each the lowest that a few starting spins led to. The other methods start from r²SCAN's electronic states, and only rVV10 has long-range dispersion. Nothing relaxes, so it's more than a desorption energy. It can't be measured."], "members": [{"member": "0°", "r²SCAN": 6.34, "r²SCAN+rVV10": 6.47, "PBEsol": 6.44, "RPBE": 5.76, "HSE06": 6.47}, {"member": "25°", "r²SCAN": 6.34, "r²SCAN+rVV10": 6.47, "PBEsol": 6.44, "RPBE": 5.76, "HSE06": 6.47}, {"member": "50°", "r²SCAN": 6.34, "r²SCAN+rVV10": 6.47, "PBEsol": 6.44, "RPBE": 5.76, "HSE06": 6.47}], "agreement": {"margin": 0.1, "all methods": {"on_each_member's_sign": {"agree": 3, "disagree": 0}, "on_each_pair's_order": {"agree": 0, "disagree": 0, "too_close_to_tell": 3}}, "r²SCAN+rVV10 against r²SCAN": {"on_each_member's_sign": {"agree": 3, "disagree": 0}, "on_each_pair's_order": {"agree": 0, "disagree": 0, "too_close_to_tell": 3}, "mean_difference": 0.13, "mean_absolute_difference_as_percent_of_the_mean_size": 2.1, "mean_absolute_difference_in_changes_between_members_as_percent_of_their_mean_size": null}, "PBEsol against r²SCAN": {"on_each_member's_sign": {"agree": 3, "disagree": 0}, "on_each_pair's_order": {"agree": 0, "disagree": 0, "too_close_to_tell": 3}, "mean_difference": 0.1, "mean_absolute_difference_as_percent_of_the_mean_size": 1.6, "mean_absolute_difference_in_changes_between_members_as_percent_of_their_mean_size": null}, "RPBE against r²SCAN": {"on_each_member's_sign": {"agree": 3, "disagree": 0}, "on_each_pair's_order": {"agree": 0, "disagree": 0, "too_close_to_tell": 3}, "mean_difference": -0.58, "mean_absolute_difference_as_percent_of_the_mean_size": 9.1, "mean_absolute_difference_in_changes_between_members_as_percent_of_their_mean_size": null}, "HSE06 against r²SCAN": {"on_each_member's_sign": {"agree": 3, "disagree": 0}, "on_each_pair's_order": {"agree": 0, "disagree": 0, "too_close_to_tell": 3}, "mean_difference": 0.13, "mean_absolute_difference_as_percent_of_the_mean_size": 2.1, "mean_absolute_difference_in_changes_between_members_as_percent_of_their_mean_size": null}}}]}